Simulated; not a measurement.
{"formula": "Hg2(CN2)Cl2", "space_group": "P2_1/c", "property": "orbital make-up of the electronic states", "method": {"name": "r²SCAN, with Löwdin's projections of the states", "program": "our DFT code", "known_error": "In our tests on 61 crystals, our DFT code and VASP agreed within 0.05 eV on a centre and 1 point on a share nine times in ten, but another choice of orbitals often changes a share by 10 to 60% of itself, and typically moves a centre by 0.1 eV, or by 0.3 for an early metal's d and 0.7 for a metal's p."}, "notes": ["Our DFT code projects the states on free atoms' orbitals, made orthogonal by Löwdin's method, and our own script averages over energy, so counts and shares are approximate.", "A shell's centre is the mean energy of the middle 80% of its filled states, over all its element's atoms, and its marks are the means around their 10% and 90% points. Its count includes its share of the bonds, so a formally empty shell has one too.", "What a shell has below the lowest energy that is counted, as in the 2s bands of N, O and F, is left out, so its count can be short.", "Energies are from the valence-band top, and states are counted down to −12 eV, or −17 for Hg 5d. A shell may have gaps between its marks, so its centre is a mean and needn't be a level. Weight in a distant band can pull a mark far out, and the centre too.", "The shares of the highest filled and the lowest empty state are means over any states that are degenerate with them. Those within 0.3 eV can differ, since a flatter band nearby can outweigh that state.", "These states are calculated without spin–orbit coupling, which would split Hg 5d.", "The remaining notes are on the crystal's structure and ground state.", "The gap in r²SCAN is typically 20 to 30% too narrow, by our tests."], "caution": "Some of these results are doubtful; see the notes after them.", "values": {"filled_shells": {"Hg 5d": {"electrons_per_atom": 9.8, "centre_eV": -5.65, "lower_mark_eV": -7.1, "upper_mark_eV": -3.9}, "C 2p": {"electrons_per_atom": 1.9, "centre_eV": -4.69, "lower_mark_eV": -7.1, "upper_mark_eV": -2.6}, "N 2p": {"electrons_per_atom": 4.0, "centre_eV": -3.92, "lower_mark_eV": -8.2, "upper_mark_eV": -0.5}, "Cl 3p": {"electrons_per_atom": 5.7, "centre_eV": -1.85, "lower_mark_eV": -4.4, "upper_mark_eV": -0.7}}, "shares_within_0.3_eV_of_the_valence_band_top_percent": {"N 2p": 57, "Cl 3p": 28, "Hg 5d": 9, "the rest": 6}, "shares_within_0.3_eV_of_the_conduction_band_bottom_percent": {"Cl 3p": 20, "Hg 5d": 7, "N 2p": 5, "C 2p": 1, "the rest": 68}, "shares_of_the_highest_filled_state_percent": {"N 2p": 53, "Cl 3p": 31, "Hg 5d": 12, "the rest": 4}, "shares_of_the_lowest_empty_state_percent": {"Cl 3p": 18, "Hg 5d": 8, "N 2p": 5, "C 2p": 1, "the rest": 69}}, "structure": {"cell": {"a": 8.134, "b": 9.073, "c": 8.064, "beta": 106.48}, "sites": [["Hg", "2a", 0, 0, 0], ["Hg", "2c", 0, 0, 0.5], ["Hg", "4e", 0.3856, 0.182, 0.2661], ["C", "4e", 0.3672, 0.5875, 0.5813], ["N", "4e", 0.2663, 0.0096, 0.1031], ["N", "4e", 0.4698, 0.6723, 0.5543], ["Cl", "4e", 0.0146, 0.2486, 0.2463], ["Cl", "4e", 0.3022, 0.0176, 0.5692]], "relaxed_in": "r²SCAN", "starting_structure": "a measured one from the Crystallography Open Database"}, "ground_state": {"method": "r²SCAN", "program": "our DFT code", "energy_above_hull_meV_per_atom": 296, "magnetic_order": "none"}, "notes_on_the_results": {"notes": ["The rest of the states lies in shells that aren't named, such as most elements' outer s, or in no orbital, as between the atoms. At the conduction-band bottom it is so large that the named shells are a poor description. Most metals' empty p shells aren't projected on, so their neighbours' counts and shares take in part of that weight."]}, "run_times": {"this_property": ["Our DFT code, r²SCAN single point with density of states (28 atoms, 48 k-points, 294-point k-mesh for the density of states): 45 s on 16 vCPUs (AMD EPYC)."]}}